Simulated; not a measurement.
{"formula": "K2ScPaTe4", "space_group": "P2/m", "property": "electric field gradients and quadrupole couplings", "method": {"name": "r²SCAN+rVV10", "program": "dft", "known_error": "In our tests on 74 crystals, none a known magnet or with a U, 83 quadrupole couplings lay typically 10% from the measured ones, but small ones can be far off, and in four salts with nearly degenerate d orbitals Fe's Mössbauer splittings were mostly 1.6 to 3 times too large."}, "notes": ["The gradients are for atoms at rest. Vzz is the tensor's principal value of largest size. A coupling is the size of eQVzz/h, for the isotope's tabulated quadrupole moment Q (Stone, IAEA, INDC(NDS)-0833, 2021). A site's number counts its element's sites in the structure's order.", "Spin–orbit coupling is left out, which can move the gradients at and beside Pa and Te. In our tests it moved some heavy elements' by next to nothing, and Bi's in Bi₂Se₃ by over half.", "The gradients are those of the magnetic state, whose order, uneven filling of the orbitals or slight distortion can give a site a gradient or an asymmetry that the structure's symmetry forbids. Where it makes a site's atoms differ, the largest is given. An NQR line leaves out the hyperfine field of that order, which would split it.", "The remaining notes are on the crystal's structure and ground state.", "Few compounds of Pa have been made, so a missing competing phase is likelier than usual.", "A partly filled 5f shell has several states in r²SCAN, and a calculation can end in one that is up to 0.1 eV per atom above the lowest, with another gap and another ranking of the magnetic orders. In our tests, r²SCAN's volumes for metals with moments on uranium, plutonium or americium ran from 6% too small to 15% too large.", "The ground state's moments on protactinium are the spins alone, without the orbital moments that spin–orbit coupling brings. The real moments on protactinium, and their order, may be quite different, and in many such metals they vanish.", "DFT can miss strong correlation in the 5f bands of protactinium, so the real states at the Fermi level may be quite different.", "r²SCAN+rVV10 can give a metal moments that are too large, or that the real one lacks, and can choose the wrong order."], "caution": "The crystal's structure or ground state is in some doubt; see the notes after the results.", "structure": {"cell": {"a": 7.606, "b": 4.329, "c": 8.566, "beta": 106.7}, "sites": [["K", "1a", 0, 0, 0], ["K", "1e", 0.5, 0.5, 0], ["Sc", "1f", 0, 0.5, 0.5], ["Pa", "1g", 0.5, 0, 0.5], ["Te", "2m", 0.2231, 0, 0.7055], ["Te", "2n", 0.2484, 0.5, 0.2847]], "relaxed_in": "r²SCAN+rVV10", "starting_structure": "a calculated one from the Alexandria database"}, "values": {"sites": {"K1": {"Vzz_1e21_V_per_m2": -1.13, "asymmetry": 0.29, "isotope": "39K", "quadrupole_coupling_size_MHz": 1.65, "highest_NQR_line_MHz": 0.839}, "K2": {"Vzz_1e21_V_per_m2": -1.03, "asymmetry": 0.29, "isotope": "39K", "quadrupole_coupling_size_MHz": 1.5, "highest_NQR_line_MHz": 0.76}, "Sc": {"Vzz_1e21_V_per_m2": -0.43, "asymmetry": 0.1, "Vzz_axis": "along c", "isotope": "45Sc", "quadrupole_coupling_size_MHz": 2.31, "highest_NQR_line_MHz": 0.495}, "Pa": {"Vzz_1e21_V_per_m2": null}, "Te1": {"Vzz_1e21_V_per_m2": -6.92, "asymmetry": 0.01}, "Te2": {"Vzz_1e21_V_per_m2": 7.95, "asymmetry": 0.16}}}, "ground_state": {"method": "r²SCAN+rVV10", "program": "dft", "energy_above_hull_meV_per_atom": 23, "magnetic_order": "antiferromagnetic", "kind_of_order_is_decided_in_this_method": false}, "notes_on_the_results": {"notes": ["In 10²¹ V/m², Vzz comes out as +9.4 (asymmetry 0.08) at Pa. That isn't given as a value, since the f shell may be partly filled, and this calculation can't be relied on for which of its orbitals are filled.", "At K1, K2, Te1 and Te2, a coarser mesh of k-points may change the gradient by up to a quarter, or by 0.04 × 10²¹ V/m² where it is small.", "The remaining notes are on the crystal's structure and ground state.", "The magnetic order is undecided, since the lowest states are too close to rank with confidence.", "Spin–orbit coupling takes the ground state's density of states at the Fermi level from 0.32 to 0.39 per eV per atom."]}, "run_times": {"this_property": ["r²SCAN+rVV10 single point with electric field gradients, 2 runs (16 atoms, spin-polarised): 2.4 min (168 k-points) and 4.3 min (378 k-points) on 16 vCPUs (Intel Xeon)."]}}